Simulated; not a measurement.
{"formula": "Y2NiMnO6", "space_group": "P2_1/c", "property": "surface energy and band edges", "of": {"face": "(0 1 0)", "termination": "O, with O at 0.12 Å and Y at 0.76 Å beneath it as cut"}, "method": {"name": "r²SCAN+U (U = 2.4 eV on Ni and 1.7 eV on Mn) on a slab, with HSE06 for the band edges that are marked so", "program": "dft", "known_error": "Magnets with a gap are untested, and on ten faces of other crystals ionisation energies were on average 0.8 eV too low in r²SCAN and 0.4 eV off in HSE06, and up to 1.7 and 1.1 too low. No slab in those tests had a U."}, "notes": ["The slab was started in the crystal's magnetic order, and no other was tried at the face.", "The band edges are the crystal's own, and leave out the face's states in the gap.", "The moments are sizes, for each element's outermost atoms, however deep those lie. Each is within a sphere whose radius is about 0.4 of its atom's shortest bond, so a change in that bond at the face changes the value by that alone.", "The cut breaks 15.3 Y–O (2.28 to 2.48 Å), 5.1 Mn–O (1.92 Å) and 5.1 Ni–O (2.07 Å) bonds per nm², for the two new faces together.", "With a U, the d or f electrons at a face may have several states, and no other was sought.", "The slab is bare and stoichiometric. A learned potential (PET-OMat) chose its cut and starting positions, from which r²SCAN+U relaxed it, with its middle held. A reconstruction may have been missed.", "The remaining notes are on the crystal's structure and ground state.", "In our tests on oxides, the gap in r²SCAN with a U missed measured ones by 0.5 eV on average, and was about as often too wide as too narrow.", "r²SCAN+U can choose the wrong magnetic order, or give one to a crystal that really has none."], "values": {"surface_energy_J_per_m2": 1.63, "ionisation_energy_eV": 6.32, "electron_affinity_eV": 4.22, "ionisation_energy_hse06_eV": 6.88, "electron_affinity_hse06_eV": 3.83, "gap_at_face_eV": 1.2, "filled_surface_states_above_valence_top_eV": 0.34, "empty_surface_states_below_conduction_bottom_eV": 0.56, "tensile_surface_stress_averaged_over_directions_N_per_m": 0.6, "outer_atoms_move_out_from_slab_middle_A": {"O": -0.22}, "moment_within_spheres_of_topmost_atoms_μB": {"Ni": 1.62, "Mn": 2.59}, "their_moment_within_spheres_in_the_crystal_μB": {"Ni": 1.65, "Mn": 2.71}}, "structure": {"cell": {"a": 5.225, "b": 5.543, "c": 9.104, "beta": 124.6}, "sites": [["Y", "4e", 0.2303, 0.0707, 0.7489], ["Ni", "2a", 0, 0, 0], ["Mn", "2d", 0.5, 0, 0.5], ["O", "4e", 0.1515, 0.1874, 0.4488], ["O", "4e", 0.2613, 0.7084, 0.444], ["O", "4e", 0.3637, 0.035, 0.2582]], "relaxed_in": "r²SCAN+U (U = 2.4 eV on Ni and 1.7 eV on Mn)", "starting_structure": "a calculated one from the Materials Project", "slab": {"atoms": 60, "thickness_A": 16.6, "surface_cell": {"a": 5.22, "b": 7.49, "gamma": 90.4}}}, "ground_state": {"method": "r²SCAN+U", "program": "dft", "energy_above_hull_meV_per_atom": 0, "magnetic_order": "ferromagnetic"}, "run_times": {"this_property": ["The learned potential PET-OMat, first guess at the structure, which DFT may not use (20 atoms): 8 s on 4 vCPUs (AMD EPYC).", "The learned potential PET-OMat, screening and relaxations of candidate slabs, 4 runs: from 93 s (at most 96 atoms, 1 face) to 4.6 min (at most 96 atoms, 14 faces) on 16 vCPUs, summing to 11 min.", "r²SCAN+U relaxation in a fixed cell, 4 runs (spin-polarised, cell with vacuum, 5 steps): from 50 s (40 atoms, 9 k-points) to 2.5 min (120 atoms, 6 k-points) on 16 vCPUs (AMD EPYC), summing to 6.2 min.", "r²SCAN+U single point, 3 runs (spin-polarised, cell with vacuum): from 52 s (40 atoms, 12 k-points) to 72 s (80 atoms, 6 k-points) on 16 vCPUs (AMD EPYC), summing to 3.1 min.", "r²SCAN+U single point, 3 runs (20 atoms, spin-polarised): from 43 s to 45 s (both of those: 60 k-points) on 4 vCPUs (AMD EPYC), summing to 2.2 min.", "r²SCAN+U single point, 6 runs (spin-polarised, cell with vacuum): from 20 s (40 atoms, 6 k-points) to 2.1 min (120 atoms, 6 k-points) on 16 vCPUs (AMD EPYC), summing to 6.0 min.", "r²SCAN+U single point with band energies, 3 runs (spin-polarised, cell with vacuum): from 1.8 min (60 atoms, 12 k-points, bands at 22 k-points) to 4.7 min (120 atoms, 6 k-points, bands at 17 k-points) on 16 vCPUs (AMD EPYC), summing to 9.7 min.", "HSE06 single point with band energies (20 atoms, 36 k-points, bands at 5 k-points, spin-polarised): 60 s on 16 vCPUs (AMD EPYC).", "r²SCAN+U single point with band energies (20 atoms, 36 k-points, bands at 1 k-point, spin-polarised): 21 s on 4 vCPUs (AMD EPYC).", "HSE06 single point, 3 runs (spin-polarised, cell with vacuum): from 2.3 min (40 atoms, 6 k-points) to 7.9 min (80 atoms, 4 k-points) on 16 vCPUs (AMD EPYC), summing to 13 min.", "r²SCAN+U relaxation in a fixed cell, 2 runs (60 atoms, spin-polarised, cell with vacuum): 70 s (9 k-points, 6 steps) and 98 s (12 k-points, 5 steps) on 16 vCPUs (AMD EPYC).", "Together these used 14 vCPU-hours.", "These runs were for 3 cuts of its faces together."]}}